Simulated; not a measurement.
{"formula": "CsCdNpTe3", "space_group": "Cmcm", "property": "effective masses", "method": {"name": "r²SCAN+rVV10 without spin–orbit coupling or phonons, as the bare bands' conductivity masses, averaged over each edge's carriers at 300 K", "program": "The DFT code and BoltzTraP2 26.3.1", "known_error": "We have no test on magnets or on f bands, whose masses depend strongly on the functional."}, "notes": ["A carrier's mass is the harmonic mean over directions.", "The distance to the next band is the least at one k-point, among the states within 0.1 eV of the edge.", "A density-of-states mass is that of one band with both spins which would hold as many carriers.", "The moments are held in their order, which a real crystal may have lost at 300 K. Another order, even of nearly the same energy, can halve or double a heavy mass.", "In reality an actinide's 5f bands are much changed by spin–orbit coupling and by correlation, which are left out, so the figures for any edge that is made of them are only a rough guide.", "Coordinates of k are in the reciprocal axes of the conventional cell.", "The remaining notes are on the crystal's structure and ground state.", "A partly filled 5f shell has several states in r²SCAN, and a calculation can end in one that is up to 0.1 eV per atom above the lowest, with another gap and another ranking of the magnetic orders.", "The ground state's moments on neptunium are the spins alone, without the orbital moments that spin–orbit coupling brings. The real moments on neptunium, and their order, may be quite different, or they may vanish.", "With moments on an open 5f shell, the gap in r²SCAN+rVV10 was typically one to two thirds of HSE06's in our tests, both without spin–orbit coupling, which may narrow them.", "With spin–orbit coupling a gap in r²SCAN+rVV10 is usually too narrow, so it needn't be nearer the real one than the gap without.", "r²SCAN+rVV10 can choose the wrong magnetic order, or give one to a crystal that really has none."], "caution": "The crystal's structure or ground state is in some doubt; see the notes after the results.", "values": {"electron_mass_mₑ": 2.6, "electron_masses_by_direction_mₑ": {"along a": 1.5, "along c": 2.4, "along b": 23}, "electron_density_of_states_mass_mₑ": 2.2, "effective_density_of_conduction_states_at_300_K_per_cm3": 8.5e+19, "conduction_bottom_at": "zone-boundary point k = (0, 1, 0)", "distance_to_the_next_conduction_band_of_its_spin_eV": 0.05, "distance_to_the_conduction_bottom_of_the_other_spin_eV": 0.32, "hole_mass_mₑ": 0.71, "hole_masses_by_direction_mₑ": {"along a": 0.27, "along c": 3.2, "along b": 5.2}, "hole_density_of_states_mass_mₑ": 1.8, "effective_density_of_valence_states_at_300_K_per_cm3": 6.1e+19, "valence_top_at": "Γ", "distance_to_the_next_valence_band_of_its_spin_eV": 0.0, "distance_to_the_valence_top_of_the_other_spin_eV": 0.92}, "structure": {"cell": {"a": 4.597, "b": 16.638, "c": 11.987}, "sites": [["Cs", "4c", 0, 0.2526, 0.25], ["Cd", "4c", 0, 0.5403, 0.25], ["Np", "4a", 0, 0, 0], ["Te", "4c", 0, 0.9351, 0.25], ["Te", "8f", 0, 0.3728, 0.5503]], "relaxed_in": "r²SCAN+rVV10", "starting_structure": "a calculated one from the Open Quantum Materials Database"}, "ground_state": {"method": "r²SCAN+rVV10", "program": "dft", "energy_above_hull_meV_per_atom": 0, "magnetic_order": "ferromagnetic", "kind_of_order_is_decided_in_this_method": false}, "notes_on_the_results": {"notes": ["The remaining notes are on the crystal's structure and ground state.", "The magnetic order is undecided, since the lowest states are too close to rank with confidence.", "The gap depends on the order: in r²SCAN+rVV10 and on the same k-points, another state, with opposed spins and no net moment, has a gap that is 0.08 eV wider."]}, "run_times": {"this_property": ["r²SCAN+rVV10 single point with band energies, 7 runs (12 atoms, 96 k-points, spin-polarised): from 1.9 min (bands at 28 k-points) to 5.8 min (bands at 246 k-points) on 16 vCPUs (Intel Xeon), summing to 26 min.", "BoltzTraP2, band interpolation and Boltzmann transport (12 atoms, 12 bands, 666 irreducible k-points): 18 s on 4 vCPUs (AMD EPYC).", "Together these used 7.0 vCPU-hours."]}}